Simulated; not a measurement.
{"formula": "KCuO2", "space_group": "Cmcm", "property": "orbital make-up of the electronic states", "method": {"name": "r²SCAN, with Löwdin's projections of the states", "program": "our DFT code", "known_error": "In our tests on 61 crystals, our DFT code and VASP agreed within 0.05 eV on a centre and 1 point on a share nine times in ten, but another choice of orbitals often changes a share by 10 to 60% of itself, and typically moves a centre by 0.1 eV, or by 0.3 for an early metal's d and 0.7 for a metal's p."}, "notes": ["Our DFT code projects the states on free atoms' orbitals, made orthogonal by Löwdin's method, and our own script averages over energy, so counts and shares are approximate.", "A shell's centre is the mean energy of the middle 80% of its filled states, over all its element's atoms, and its marks are the means around their 10% and 90% points. Its count includes its share of the bonds, so a formally empty shell has one too.", "What a shell has below the lowest energy that is counted, as in the 2s bands of N, O and F, is left out, so its count can be short.", "Energies are from the valence-band top, and states are counted down to −12 eV, or −17 for K 3p. A shell may have gaps between its marks, so its centre is a mean and needn't be a level. Weight in a distant band can pull a mark far out, and the centre too.", "The shares of the highest filled and the lowest empty state are means over any states that are degenerate with them. Those within 0.3 eV can differ, since a flatter band nearby can outweigh that state.", "The rest of the states lies in shells that aren't named, such as most elements' outer s, or in no orbital, as between the atoms. Most metals' empty p shells aren't projected on, so their neighbours' counts and shares take in part of that weight.", "The remaining notes are on the crystal's structure and ground state.", "In our tests on oxides and fluorides of Cu or Ag that is beyond divalent, the gap in r²SCAN was typically 45 to 65% narrower than HSE06's, which may itself be too wide."], "caution": "The crystal's structure or ground state is in some doubt; see the notes after the results.", "structure": {"cell": {"a": 4.419, "b": 11.592, "c": 5.393}, "sites": [["K", "4c", 0, 0.1981, 0.25], ["Cu", "4c", 0, 0.4977, 0.25], ["O", "8f", 0, 0.3949, -0.0044]], "relaxed_in": "r²SCAN", "starting_structure": "a measured one from the Crystallography Open Database"}, "values": {"filled_shells": {"K 3p": {"electrons_per_atom": 6.0, "centre_eV": -12.22, "lower_mark_eV": -12.4, "upper_mark_eV": -12.1}, "Cu 3d": {"electrons_per_atom": 9.0, "centre_eV": -3.1, "lower_mark_eV": -5.3, "upper_mark_eV": -1.1}, "O 2p": {"electrons_per_atom": 5.0, "centre_eV": -2.52, "lower_mark_eV": -5.2, "upper_mark_eV": -0.5}}, "shares_within_0.3_eV_of_the_valence_band_top_percent": {"O 2p": 66, "Cu 3d": 31, "the rest": 3}, "shares_within_0.3_eV_of_the_conduction_band_bottom_percent": {"O 2p": 54, "Cu 3d": 40, "the rest": 7}, "shares_of_the_highest_filled_state_percent": {"O 2p": 68, "Cu 3d": 30, "the rest": 2}, "shares_of_the_lowest_empty_state_percent": {"O 2p": 48, "Cu 3d": 41, "the rest": 11}}, "ground_state": {"method": "r²SCAN", "program": "our DFT code", "energy_above_hull_meV_per_atom": 0, "magnetic_order": "none"}, "notes_on_the_results": {"notes": ["The highest energy at which K 3p holds most of the states is −12.09 eV, and the next band begins 6.15 eV above that.", "The remaining notes are on the crystal's structure and ground state.", "Learned potentials relaxed some other structures of this formula and put them higher, and DFT didn't calculate them, so one may still be lower."]}, "run_times": {"this_property": ["Our DFT code, r²SCAN single point with density of states (8 atoms, 180 k-points, 2,156-point k-mesh for the density of states): 12 s on 16 vCPUs (AMD EPYC)."]}}